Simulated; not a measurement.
{"step": "Al(CH2CHCH2)Cl* → AlCl* + CH2CHCH2*", "face": "Ni₂Al₃(10-11)", "about": "Part of a network of reactions for the thermal atomic layer deposition of Ni2Al3 on itself. The slab was cut from the crystal at rev-vdW-DF2's lattice (a = 4.023, c = 4.895 Å), and is 8.5 Å thick, with its lowest 56% of atoms held and Al outermost. In rev-vdW-DF2 it had the lowest surface energy of 27 endings of 9 low-index faces that aren't polar, each in its smallest cell, at chemical potentials midway between those of the film's equilibria with its two neighbouring solids. In rev-vdW-DF2's tests of this slab with Cl, CO and an adatom, a finer k-mesh than the energies' moved an energy of adsorption by up to 0.01 eV (0.9%), a wider cell (where the site was the same) by 0.01 eV (0.9%), and more held layers by 0.04 eV (2.9%), where the percentages are of those energies' mean size.", "method": "Plane-wave PAW DFT in our DFT code. rev-vdW-DF2 made the structures and vibrations, from starts that learned potentials proposed, and r²SCAN+rVV10, optB88-vdW and RPBE are single points on those structures. optB88-vdW is close kin to rev-vdW-DF2, so their agreement shows little, and RPBE has no dispersion, so it binds large fragments too weakly. A star marks what is adsorbed. Each fragment is alone in its cell on a clean face, where a film that grows is crowded and rough. Energies are electronic, with no zero-point energy unless they say so. The slab is Al60Ni30, with its lowest 50 atoms held, in a cell of 1.21 nm² by 25 Å, with a dipole correction. Its k-mesh is 2×2 shifted for structures and 3×3 for energies, which are extrapolated from a Gaussian smearing of 0.2 eV. Each energy had a search for lower electronic states. rev-vdW-DF2's also tested for a magnet, and the other methods have spin only where it found one. Wavenumbers are with the slab held still, so by the reduced mass the stretch of a bond to one of its atoms is too low, by up to about half where that atom is much the lighter. Reactants and products are each at their lowest found, and apart, from runs that aren't among those timed here. Atoms count as bonded within 1.22 times the sum of their covalent radii plus 0.1 Å, and hollows of different stacking aren't told apart.", "search": "The learned potential PET-MAD began 32 scans, and refined the lowest, which it also tried at 24 other places. Another learned potential climbed from 32 copies of the lowest tops. DFT tried 4 of the lowest paths, and a lower one may exist. Moves between sites and conformers are taken to be faster than the step. One calculator jumped between all these structures, which is the likely cause of any warning on its trajectory's energy.", "known_errors": ["Against 15 barriers of small molecules on Ru, Rh, Ir and NiAl, derived from measurements (three are those of functionals that match molecular beams, one of them RPBE), the mean absolute error was 0.41 eV (46% of the mean size) in rev-vdW-DF2, 0.50 (55%) in r²SCAN+rVV10, 0.35 (39%) in optB88-vdW and 0.16 (18%) in RPBE. On average rev-vdW-DF2 put the 7 from the gas 0.56 eV (77%) too low, the 5 splittings on the surface 0.29 eV (31%) too low and the 3 recombinations 0.28 eV (22%) too high. In rev-vdW-DF2, 29 differences between them of over 0.2 eV (0.87 on average) were 58% off, and 86% had the right sign. So rev-vdW-DF2 missed our pass mark (0.2 eV and 25%, with differences under 50% off and 85% right in sign). RPBE met it. Trends between faces are barely tested. No measured case had a halogen, a precursor or a large ligand, or was on Mo or a silicide.", "In all 26 whole reactions that were checked against tabulated enthalpies (of metal halides, carbonyls and RuO₄), all four methods put the way from the gaseous precursor to the film too far uphill, by a mean 1.6 to 1.9 eV a molecule (47% to 57% of the mean size). Their spread doesn't show this error, and how it's shared among the steps is unknown.", "A random 162 steps were searched again on PET-MAD alone, about three times as hard and from another seed. In rev-vdW-DF2 its top was over 0.1 eV lower (about 14% of a typical barrier) in 24, and that much higher in 11. Only 10 of the lower ones were converged saddles that lead to the products, and those were at most 0.5 eV lower.", "As a test of the program alone, VASP made r²SCAN+rVV10 single points on the same structures for 1099 steps of smaller fragments without spin. Its barriers differed from our DFT code's by a mean 0.004 eV (0.6% of their mean size), and by at most 0.03."], "outcome": "The top is a saddle that was converged on DFT's forces, with a negative curvature along its mode. DFT relaxations from its two sides gave the structures before and after it. Those could stop at 0.05 eV/Å, so either may be a shelf and no true minimum.", "top_above_the_reactants_eV": {"rev-vdW-DF2": 0.76, "r²SCAN+rVV10": 0.83, "optB88-vdW": 0.72, "RPBE": 0.58, "range": "0.25 eV, 35% of their mean size (0.11 eV without RPBE)"}, "reaction_energy_eV": {"rev-vdW-DF2": -0.35, "r²SCAN+rVV10": -0.26, "optB88-vdW": -0.39, "RPBE": -0.6, "range": "0.34 eV, 85% of their mean size (0.13 eV without RPBE)", "signs": "agree"}, "rates": {"about": "By transition-state theory, at kT/h over the highest in free energy of the top and the two sides, with no tunnelling, diffusion or count of equivalent paths. Where two fragments meet, a constant is per site, and is to be multiplied by both coverages. The adsorbate's atoms vibrate harmonically on a rigid slab, with imaginary modes and those under 50 cm⁻¹ raised to that, which understates the entropy of what is loosely bound.", "°C": [200, 300, 400], "forward": {"rev-vdW-DF2_zero_point_change_to_the_top_eV": 0.01, "rev-vdW-DF2_prefactor_over_the_top_at_300_°C_per_s": "6.7e+13", "log10_rate_constant_per_s": {"rev-vdW-DF2": [5.5, 7.0, 8.0], "r²SCAN+rVV10": [4.7, 6.4, 7.5], "optB88-vdW": [5.9, 7.4, 8.4], "RPBE": [7.5, 8.6, 9.4], "range": [2.8, 2.2, 1.9], "range_without_RPBE": [1.2, 1.0, 0.9]}}, "backward": {"rev-vdW-DF2_zero_point_change_to_the_top_eV": 0.02, "rev-vdW-DF2_prefactor_over_the_top_at_300_°C_per_s": "2.9e+13", "log10_rate_constant_per_s": {"rev-vdW-DF2": [1.4, 3.5, 5.0], "r²SCAN+rVV10": [1.6, 3.7, 5.2], "optB88-vdW": [1.4, 3.5, 5.0], "RPBE": [0.6, 2.9, 4.5], "range": [1.0, 0.8, 0.7], "range_without_RPBE": [0.2, 0.2, 0.2]}}}, "in_rev-vdW-DF2": {"apart": {"Al(CH2CHCH2)Cl*": "Al to 4 Al; C to 1 Al (×2); Cl to 1 Al", "AlCl*": "Al to 4 Al", "CH2CHCH2*": "C to 1 Al (×3)"}, "along_the_path": {"before": {"eV_against_the_top_on_the_structures_mesh": -0.11, "parting_Al1–C2_Å": 2.15, "bonded": "Al to 3 Al; C to 1 Al"}, "top": {"eV_against_the_top_on_the_structures_mesh": 0.0, "parting_Al1–C2_Å": 2.76, "bonded": "Al to 4 Al; C to 1 Al"}, "after": {"eV_against_the_top_on_the_structures_mesh": -0.73, "parting_Al1–C2_Å": 4.33, "bonded": "Al to 4 Al; C to 1 Al (×2)"}}, "at_the_top": {"bonds_to_the_slab_Å": {"Al1–Al(s)": [2.55, 2.62, 2.76, 2.86], "C7–Al(s)": [2.07]}, "own_bonds_Å": {"C2–C5": 1.36, "C5–C7": 1.46, "Al1–Cl10": 2.15}, "bader_charge_e": "not given, as its basins were doubtful", "work_function_eV": {"clean": 3.87, "with_it": 4.43}, "largest_move_of_a_slab_atom_Å": 0.33, "wavenumbers_cm-1": "65i 39 60 74 106 119 138 174 195 261 351 453 492 644 688 816 928 958 976 1001 1179 1258 1361 1412 1552 2926 2950 3002 3029 3121", "structure_Å": "Al1 0.00 0.00 1.89; C2 -2.20 -0.52 3.47; H3 -1.95 0.48 3.81; H4 -1.59 -1.34 3.87; C5 -3.37 -0.77 2.84; H6 -3.65 -1.82 2.66; C7 -4.29 0.24 2.32; H8 -5.35 -0.05 2.46; H9 -4.13 1.24 2.75; Cl10 1.13 0.32 3.70; Al(s) -1.49 1.12 0.04; Al(s) 1.93 -0.99 0.03; Al(s) 1.21 1.63 0.01; Al(s) -0.69 -1.71 0.12; Al(s) -4.14 0.38 0.26"}}, "run_times": ["a search for a fragment's poses with the learned potential PET-MAD (100 atoms): 723 s on 16 vCPUs (Intel Xeon).", "a search for a step's saddles with the learned potential PET-MAD (100 atoms): 850 s on 16 vCPUs (Intel Xeon).", "rev-vdW-DF2 search for a saddle and its ends in our DFT code, with the learned potential PET-MAD choosing the steps, 2 runs (100 atoms): 324 to 1,381 s each on 16 vCPUs (AMD EPYC).", "rev-vdW-DF2 relaxation of a slab in our DFT code (90 atoms): 31 s on 16 vCPUs (AMD EPYC).", "rev-vdW-DF2 single point on a slab in our DFT code, with a search for lower electronic states, 3 runs (90 to 100 atoms): 43 to 650 s each on 16 vCPUs (AMD EPYC, Intel Xeon).", "r²SCAN+rVV10 single point on a slab in our DFT code, with a search for lower electronic states, 2 runs (90 to 100 atoms): 133 to 135 s each on 16 vCPUs (AMD EPYC).", "optB88-vdW single point on a slab in our DFT code, with a search for lower electronic states, 2 runs (90 to 100 atoms): 32 to 42 s each on 16 vCPUs (AMD EPYC).", "RPBE single point on a slab in our DFT code, with a search for lower electronic states, 2 runs (90 to 100 atoms): 37 to 42 s each on 16 vCPUs (AMD EPYC).", "searches for saddles and their ends with a learned potential, and not DFT (100 atoms): 17 s on one shared H100.", "rev-vdW-DF2 force constants of an adsorbate by finite differences in our DFT code, 2 runs (100 atoms): 473 to 1,056 s each on 16 vCPUs (AMD EPYC, Intel Xeon)."]}